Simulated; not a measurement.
{"subject": "Segregation of O to the coincidence interface of Mo(110) with Ti-terminated TiN(111)", "series": ["Guests at the coincidence interface of Mo(110) with Ti-terminated TiN(111), in which the guest changes", "O at the interfaces of Mo (bcc), in which the other material or the faces that meet changes"], "method": "Plane-wave PAW r²SCAN, at a cutoff of 540 eV, with no spin–orbit coupling, zero-point energy or entropy. The periodic cell has 175 sites and one guest for every 0.98 nm² of the interface, 7.7 Å from its images. Its size is fixed, and its second interface, whose atoms are held, is 13.5 Å away across the Mo. The learned potential PET-MAD proposed forms at the interface from 104 starts. r²SCAN relaxed 7 of those forms, mostly the likeliest to be lowest. The perfect crystal, in a cell of 128 sites, was searched likewise. The starts had the guest both on sites and in holes, and an atom that it replaces goes to the perfect crystal. A guest beside a vacancy wasn't tried, and a large one may lie lower there. Nor was it tried on the sites of the TiN or inside that, where it may lie lower. Relaxations ran to 0.015 eV/Å, looser than the program's default, on 4 k-points with a Gaussian smearing of 0.25 eV. Each energy is a single point on 24 k-points, at a smearing of 0.15 eV, with a search for lower electronic states, extrapolated to no smearing. In those the program solves a few k-points and interpolates to the rest, which isn't its default, and the search's trials take a coarser mesh. The other cells' meshes are about as dense. The other methods are such single points on r²SCAN's lowest structures, scaled to their own volume of Mo: PBEsol (510 eV, lengths × 0.9932) and RPBE (510 eV, lengths × 1.008). Neighbours are an element's atoms up to 1.25 times as far as its nearest. A segregation energy is a form's energy less that of the guest's lowest form in the perfect crystal, so a negative one means that the interface binds it. Whether the guest would dissolve or precipitate isn't tested.", "known_errors": "In our tests on 6 cases at interfaces, twice the area moved the lowest segregation energy by 0.04 eV on average (8% of the mean size, and at most 0.11 eV), and the change in the work of separation by 0.07 eV on average (8% of the mean size, and at most 0.18 eV). Harder searches on other potentials found a form over 0.05 eV lower, in the bulk or at the interface, in none of 20 random cases, and on the faces in 4 of 20. None of those tests had a compound wire or SiO2. ", "lab_check": "Too few measurements could be compared to pass or fail our segregation energies at interfaces. Against the only one, a loosely measured enthalpy at Al's interface with Al₂O₃, r²SCAN bound the guest too weakly, by 57% of the measured size.", "clean_interface": {"method": "r²SCAN", "surface_cells_of_wire_and_partner": [14, 13], "angle_between_their_shortest_lattice_vectors_deg": 0.8, "wire_strain_percent": 0, "partner_principal_strains_percent": [0.2, -2.7], "wire_thickness_A": 13.5, "partner_thickness_A": 9.7, "wire_atoms_in_a_full_layer": 14, "wire_atoms_added_at_the_interface": 0, "wires_outer_layers": [{"atoms": 14, "spacing_from_the_partners_first_layer_A": 2.35}], "pairs_across_the_interface": {"Mo-N": {"shortest_A": 3.59}, "Mo-Ti": {"shortest_A": 2.71, "within_3.77_A": {"pairs_per_nm2": 51.9, "mean_A": 3.07}}}, "work_of_separation_J_m2": 5.09, "work_of_parting_one_layer_within_the_wire_J_m2": 6.05, "found_by": "learned potentials' searches over translations and the number of the wire's atoms, with the lowest forms relaxed in r²SCAN. The orientation and termination were chosen, and the interface was kept sharp."}, "in_the_perfect_crystal": [{"form": "interstitial", "r²SCAN": {"nearest_site_of_the_clean_cell_A": 1.61, "guest_to_neighbours_A": {"Mo": [1.93, 1.93, 2.07, 2.07]}, "guest_Voronoi_volume_A3": 9.9, "largest_move_of_the_host_A": 0.32, "guest_Bader_charge_e": -1.27}}, {"form": "in place of Mo", "r²SCAN": {"site_without_the_guest": {"neighbours": "14 Mo at a mean 2.91 Å", "Voronoi_volume_A3": 15.6}, "guest_off_that_site_A": 1.3, "guest_to_neighbours_A": {"Mo": [2.03, 2.18, 2.18, 2.19, 2.19]}, "guest_Voronoi_volume_A3": 13.4, "largest_move_of_the_host_A": 0.18, "guest_Bader_charge_e": -1.2, "above_the_lowest_eV": 0.32}}], "at_the_interface": [{"form": "interstitial, 0.2 Å from the plane, towards the TiN", "such_places_per_nm2": 1.02, "r²SCAN": {"nearest_site_of_the_clean_cell_A": 1.93, "guest_to_neighbours_A": {"Ti": [1.99, 2.01, 2.06], "Mo": [2.07, 2.09]}, "guest_Voronoi_volume_A3": 9.6, "largest_move_of_the_host_A": 0.11, "guest_Bader_charge_e": -1.36, "segregation_energy_eV": -3.33}}, {"form": "interstitial, 0.2 Å from the plane, towards the TiN", "such_places_per_nm2": 1.02, "r²SCAN": {"nearest_site_of_the_clean_cell_A": 1.86, "guest_to_neighbours_A": {"Ti": [2.01, 2.03, 2.04], "Mo": [2.06, 2.11], "N": [2.76, 2.78, 2.82]}, "guest_Voronoi_volume_A3": 9.6, "largest_move_of_the_host_A": 0.21, "guest_Bader_charge_e": -1.36, "segregation_energy_eV": -3.3}}, {"form": "interstitial, 0.2 Å from the plane, towards the TiN", "such_places_per_nm2": 1.02, "r²SCAN": {"nearest_site_of_the_clean_cell_A": 1.85, "guest_to_neighbours_A": {"Ti": [1.97, 1.99, 2.09], "Mo": [2.04, 2.13]}, "guest_Voronoi_volume_A3": 9.7, "largest_move_of_the_host_A": 0.2, "guest_Bader_charge_e": -1.36, "segregation_energy_eV": -3.26}}, {"form": "interstitial, on the plane", "such_places_per_nm2": 1.02, "r²SCAN": {"nearest_site_of_the_clean_cell_A": 1.75, "guest_to_neighbours_A": {"Ti": [2.0, 2.04, 2.12], "Mo": [2.04, 2.16, 2.39], "N": [2.76, 2.83, 2.9]}, "guest_Voronoi_volume_A3": 9.5, "largest_move_of_the_host_A": 0.3, "guest_Bader_charge_e": -1.37, "segregation_energy_eV": -3.18}}, {"form": "interstitial, 0.2 Å from the plane, towards the TiN", "such_places_per_nm2": 1.02, "r²SCAN": {"nearest_site_of_the_clean_cell_A": 1.73, "guest_to_neighbours_A": {"Ti": [1.95, 1.98, 2.13], "Mo": [2.01, 2.16]}, "guest_Voronoi_volume_A3": 9.8, "largest_move_of_the_host_A": 0.32, "guest_Bader_charge_e": -1.35, "segregation_energy_eV": -3.09}}, {"form": "interstitial, on the plane", "such_places_per_nm2": 1.02, "r²SCAN": {"nearest_site_of_the_clean_cell_A": 1.87, "guest_to_neighbours_A": {"Ti": [2.0, 2.09, 2.17], "Mo": [2.06, 2.1, 2.22], "N": [2.47]}, "guest_Voronoi_volume_A3": 9.2, "largest_move_of_the_host_A": 0.18, "guest_Bader_charge_e": -1.36, "segregation_energy_eV": -2.96}}], "lowest_form": {"segregation_energy_eV": {"r²SCAN": -3.33, "PBEsol": -3.18, "RPBE": -3.02}, "agreement": "The methods agree on the sign. In r²SCAN, PBEsol and RPBE the interface binds the guest. They span 0.31 eV, or 9% of the largest."}, "cohesion": {"method": "The cell is parted between its two materials by 13 Å of vacuum, with a dipole correction, and relaxed. The change in the work of separation is the guest's energy on the faces less that in its lowest form at the interface (Rice and Wang's measure), so a positive one strengthens it and a negative one embrittles it. This is ideal brittle parting, with no plasticity, and it matters only as far as the guest gathers there. r²SCAN relaxed 3 of the potential's forms on the faces. The two materials stay joined at the cell's second interface.", "lab_check": "This sort missed its lab check, of the sign of a guest's effect on adhesion. With the guest in the lowest form that counted on either face, r²SCAN (in some cases r²SCAN+rVV10) had the right sign in 12 of 13 cases where it lowers a measured adhesion, and in 6 of 11 where it raises one (3 of 11 before we found values on oxides' faces unsound, and stopped counting them). With the guest kept on the wire's face those were 9 of 13 and 9 of 11. Most of the measurements are loose, and a bare face can be far more reactive than a real one.", "doubts": ["Some of these results are doubtful; see the notes after them."], "with_the_guest_on_the_face_of_the_wire": {"form": "added, 1.2 Å beyond the outermost plane of the face of Mo", "r²SCAN": {"guest_to_neighbours_A": {"Mo": [2.03, 2.03, 2.06]}, "largest_move_of_the_host_A": 0.13, "guest_Bader_charge_e": -1.13, "change_in_work_function_eV": 0.03, "segregation_energy_eV": -4.16}, "change_in_work_of_separation_eV_per_guest": {"r²SCAN": -0.83, "PBEsol": -0.92, "RPBE": -1.1}, "at_this_coverage": {"r²SCAN": {"J_m2": -0.14, "percent_of_the_clean_work": -2.7}}, "agreement": "The methods agree on the sign. In r²SCAN, PBEsol and RPBE it lowers the work of this parting, which isn't the easiest. They span 0.27 eV, or 25% of the largest."}, "with_the_guest_on_the_face_of_the_other_material": {"form": "added, 1.1 Å beyond the outermost plane of the face of TiN", "r²SCAN": {"guest_to_neighbours_A": {"Ti": [1.96, 1.96, 1.97]}, "largest_move_of_the_host_A": 0.09, "guest_Bader_charge_e": -1.28, "change_in_work_function_eV": -0.01, "segregation_energy_eV": -5.41}, "change_in_work_of_separation_eV_per_guest": {"r²SCAN": -2.08, "PBEsol": -2.11, "RPBE": -2.3}, "at_this_coverage": {"r²SCAN": {"J_m2": -0.34, "percent_of_the_clean_work": -6.7}}, "agreement": "The methods agree on the sign. In r²SCAN, PBEsol and RPBE it lowers the work of separation of the interface. They span 0.22 eV, or 10% of the largest."}, "notes_on_the_results": {"doubts": ["In r²SCAN, PBEsol and RPBE, on the faces, the cell without the guest is magnetic, and the guest can change its moments."]}}, "structure": {"about": "The lowest form at the interface, relaxed in r²SCAN, in Å, from the guest outwards. The interface is normal to z.", "cell": [[7.276, 2.573, 0.0], [-1.819, 12.863, 0.0], [1.408, 1.398, 23.122]], "atoms": "O 0.00 0.00 0.00; Ti -1.46 -0.85 1.04; Ti -0.07 1.77 0.95; Ti 1.56 -0.88 1.02; Mo 1.42 0.46 -1.44; Mo -1.41 0.51 -1.46; Mo -0.50 -2.22 -1.40; N 0.10 -1.68 2.19; N 1.47 0.89 2.18; N -1.47 0.89 2.18; Mo 0.49 3.05 -1.38; Ti 0.05 0.04 3.40; Mo 2.22 -2.20 -1.37; Ti 2.89 1.73 1.01; Ti 0.23 -3.41 1.02; Ti -2.98 1.76 0.99; Mo 0.44 -0.85 -3.62; N -2.86 -1.69 2.21; Mo -2.27 3.01 -1.35; Mo -0.46 1.72 -3.60; Mo -3.20 -2.13 -1.38; N -0.03 3.48 2.19; N 3.07 -1.68 2.19; Mo -2.29 -0.84 -3.61; Ti -1.34 -2.54 3.40; Ti -2.91 0.03 3.39; Ti -2.75 -3.40 1.02; Ti 1.44 2.62 3.38; Ti -1.49 2.61 3.38; Ti 3.00 0.03 3.40; Ti 1.63 -2.53 3.40; Mo 2.27 1.73 -3.62; Mo 3.22 3.03 -1.37; Ti 1.42 4.33 0.98; Ti -1.48 4.32 0.98; Ti 3.21 -3.39 1.00; Mo 3.16 -0.86 -3.62; N -1.25 -4.24 2.17; N -1.41 -0.82 4.65; N 0.00 1.76 4.64; Mo 0.36 -4.76 -1.37; N 1.53 -0.82 4.65; N 2.88 3.46 2.19; N -2.95 3.48 2.18; N 1.71 -4.23 2.17; Mo -3.22 1.73 -3.60; Mo 1.33 -3.44 -3.61; Mo -1.40 -3.42 -3.60; Mo -2.36 -4.77 -1.36; Mo -0.51 5.56 -1.35; Mo 1.34 4.30 -3.58; N 0.16 -3.39 4.64; Mo -1.40 4.29 -3.57; N -2.92 1.76 4.64; N 2.93 1.75 4.65; Mo 3.09 -4.77 -1.36; Mo 1.33 0.43 -5.83; Mo -1.40 0.43 -5.82; Ti 0.23 -5.09 3.39; Ti -1.42 0.89 5.90; Ti 0.09 -1.69 5.90; Ti -1.12 -5.96 0.98; Ti 1.50 0.89 5.90; Mo 2.25 5.57 -1.35; Ti -0.07 5.19 3.38; Mo -0.49 -2.15 -5.82; Ti 1.81 -5.95 0.98; N -2.79 -3.40 4.65; Mo 4.05 -3.43 -3.58; N 1.43 4.33 4.64; N -1.50 4.33 4.64; N 3.11 -3.40 4.64; Mo 0.43 3.01 -5.82; Mo -3.26 5.54 -1.36; N 1.41 6.05 2.17; Mo 2.24 -2.15 -5.82; N -1.51 6.06 2.17; Ti -2.71 -5.09 3.38; Ti -2.84 -1.69 5.90; Ti 2.86 5.19 3.38; Ti 3.03 -1.69 5.90; Ti 0.00 3.47 5.90; Ti -2.99 5.19 3.38; Ti 3.17 -5.09 3.38; Mo -2.31 3.00 -5.80; Mo -4.13 4.29 -3.57; Mo -3.22 -2.15 -5.83; Mo -0.50 -6.01 -3.58; N 0.03 0.03 7.11; Mo -4.12 0.43 -5.82; Mo 2.23 -6.01 -3.57; Ti -1.30 -4.27 5.90; Ti 2.93 3.47 5.90; Ti -2.93 3.47 5.90; Ti 1.65 -4.26 5.89; Mo 0.42 -4.72 -5.81; Ti 2.90 6.91 0.97; N -2.62 -6.80 2.17; N -1.21 -5.97 4.64; N -2.89 0.03 7.10; N -1.39 -2.55 7.12; N 2.95 0.02 7.11; N -1.45 2.62 7.10; N 1.46 2.61 7.10; N 1.56 -2.55 7.12; N 1.73 -5.96 4.63; Mo -2.31 -4.72 -5.81; Mo -0.49 5.57 -5.80; Mo 0.42 -0.86 -8.06; Mo 3.15 -4.72 -5.81; Mo -0.50 1.71 -8.05; Mo 2.24 5.58 -5.80; Mo -2.31 -0.87 -8.06; Ti 1.45 -0.83 8.30; Ti -1.47 -0.83 8.30; Ti 0.00 1.76 8.30; Mo 2.23 1.71 -8.06; Ti 1.40 6.05 5.90; Ti -1.54 6.04 5.90; Ti 4.61 -4.25 5.90; Mo 3.15 -0.86 -8.05; N 0.21 -5.11 7.10; N 2.85 6.90 4.63; N -0.03 5.19 7.10; N 4.52 -2.55 7.11; Mo -3.23 1.71 -8.05; Mo 1.33 -3.43 -8.04; Mo -1.40 -3.44 -8.05; Ti 0.08 -3.39 8.28; Ti -2.89 1.76 8.30; Ti 2.90 1.75 8.30; Mo 1.32 4.28 -8.04; Mo -1.40 4.28 -8.04; N 2.90 5.19 7.10; N -2.97 5.19 7.10; N 3.17 -5.11 7.10; Ti 4.39 -0.82 8.29; Mo -1.40 -7.29 -5.80; Ti 3.05 -3.38 8.27; Ti -1.44 4.34 8.29; Ti 1.48 4.34 8.30; Mo -4.13 4.28 -8.03; Mo -0.49 -6.01 -8.03; Ti -1.24 -5.95 8.27; Mo 2.24 -6.01 -8.03; Mo 1.32 0.42 -10.29; Mo -1.41 0.42 -10.29; Mo -0.49 -2.15 -10.28; Mo -3.22 -6.01 -8.04; Mo -0.91 0.53 10.62; Mo 0.40 2.98 -10.27; Mo 2.25 -2.15 -10.27; Ti -0.08 6.92 8.27; Mo 1.85 0.55 10.63; Mo 0.06 -2.01 10.65; Mo -2.33 2.98 -10.26; Mo -3.22 -2.15 -10.29; Mo 0.84 3.07 10.62; Mo -4.15 0.41 -10.28; Mo -2.67 -2.02 10.64; Ti 2.89 6.92 8.28; Mo 2.79 -2.01 10.65; Mo -1.91 3.06 10.64; Mo 0.43 -4.73 -10.25; Mo -2.30 -4.73 -10.26; Mo 3.60 3.09 10.62; Mo 0.96 -4.61 10.64; Mo -0.51 5.56 -10.24; Mo 3.15 -4.73 -10.23; Mo -1.76 -4.60 10.64; Mo 2.22 5.56 -10.25; Mo -0.06 5.63 10.68; Mo 3.66 -4.63 10.65; Mo 2.64 5.63 10.66; Mo -2.75 5.64 10.67; Mo -1.41 -7.30 -10.23"}, "run_times": ["relaxations with the learned potential PET-MAD, which propose the guest's sites, 3 runs (128 to 175 atoms): 137 to 311 s each on 16 vCPUs (AMD EPYC).", "r²SCAN relaxation, 4 runs (128 to 129 atoms): 162 to 492 s each on 8 vCPUs (AMD EPYC).", "r²SCAN single point, with a search for lower electronic states, in the DFT code, 7 runs (128 to 176 atoms): 34 to 102 s each on one H200.", "PBEsol stresses of the perfect crystal, for its lattice, in the DFT code (1 atoms): 5 s on 16 vCPUs (AMD EPYC).", "PBEsol single point, with a search for lower electronic states, in the DFT code, 7 runs (128 to 176 atoms): 30 to 96 s each on one H200.", "RPBE stresses of the perfect crystal, for its lattice, in the DFT code (1 atoms): 4 s on 16 vCPUs (AMD EPYC).", "RPBE single point, with a search for lower electronic states, in the DFT code, 6 runs (128 to 176 atoms): 19 to 40 s each on one H200.", "r²SCAN relaxation, 6 runs (175 to 176 atoms): 14 to 48 s each on one H100.", "r²SCAN relaxation, 8 runs (175 to 176 atoms): 14 to 49 s each on one H200.", "r²SCAN single point, with a search for lower electronic states, in the DFT code, 6 runs (175 to 176 atoms): 52 to 85 s each on one H100.", "RPBE single point, with a search for lower electronic states, in the DFT code (176 atoms): 107 s on one H100."]}